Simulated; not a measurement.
{"formula": "C17H16N2", "space_group": "P-1", "property": "point defect", "of": {"defect": "O on N's site", "site": ["N", "2i", 0.1676, 0.8679, 0.1912]}, "method": {"name": "DD-RSH-CAM supercell at one k-point, with the atoms held where r²SCAN+rVV10 left them after a search in PBEsol, and corrected for its size", "program": "VASP 6.6.1, with our DFT code for the band gap and the permittivities, and pydefect 0.10.1 for the correction", "known_error": "Seventeen donors' levels were 0.19 eV from measured ones on average, but the six deeper than 0.1 eV were 0.4 off and the worst 1.7."}, "notes": ["Charges from +1 to −1 were calculated, in a supercell of 140 atoms whose images lie 10.4 Å apart. There, at one mean-value k-point, away from Γ, VASP relaxed twelve defect structures with PBEsol, and then, with r²SCAN+rVV10, the best at each charge that the defect held. A relaxation stops, often at its first step in the second functional, once it is predicted to gain under 4 meV more in the first or 8 meV in the second, and that gain is counted. One that runs out of steps may have up to 50 meV left. The size correction (after Kumagai and Oba) uses a static permittivity of 2.7 to 3.6 by axis. Of two sites it is on the one that is lowest at a charge of +1, by 0.59 eV in PBEsol. Its other charges were started only there, and on another site its levels may differ.", "Only the nearest neighbours are listed, so longer bonds may be left out.", "The remaining notes are on the crystal's structure and ground state.", "In a crystal of molecules, the gap in r²SCAN+rVV10 was typically 35 to 45% narrower than by G₀W₀ in our tests."], "caution": "Some of these results are doubtful; see the notes after them.", "values": {"host_band_gap_eV": 5.34, "stable_charges": [1, 0, -1], "transition_levels": [{"charges": "+1/0", "above_valence_band_eV": 1.76, "below_conduction_band_eV": 3.58}, {"charges": "0/-1", "above_valence_band_eV": 4.61, "below_conduction_band_eV": 0.73}]}, "structure": {"cell": {"a": 7.842, "b": 8.358, "c": 9.931, "alpha": 82.32, "beta": 89.11, "gamma": 79.53}, "sites": [["C", "2i", 0.0334, 0.3086, 0.4294], ["C", "2i", 0.0175, 0.754, 0.6836], ["C", "2i", 0.0449, 0.7225, 0.4459], ["C", "2i", 0.1475, 0.848, 0.6713], ["C", "2i", 0.1803, 0.2139, 0.9666], ["C", "2i", 0.1766, 0.8158, 0.4332], ["C", "2i", 0.1972, 0.3761, 0.9703], ["C", "2i", 0.2272, 0.8778, 0.5472], ["C", "2i", 0.2529, 0.9122, 0.0635], ["C", "2i", 0.2574, 0.8536, 0.3002], ["C", "2i", 0.2729, 0.0882, 0.0575], ["C", "2i", 0.3091, 0.4137, 0.0644], ["C", "2i", 0.3867, 0.1259, 0.152], ["C", "2i", 0.4061, 0.289, 0.1527], ["C", "2i", 0.4272, 0.2543, 0.6216], ["C", "2i", 0.4419, 0.8776, 0.3005], ["C", "2i", 0.4367, 0.4236, 0.6601], ["H", "2i", 0.0059, 0.6752, 0.357], ["H", "2i", 0.0454, 0.269, 0.2197], ["H", "2i", 0.0929, 0.1842, 0.8936], ["H", "2i", 0.1351, 0.3816, 0.42], ["H", "2i", 0.1238, 0.4732, 0.8994], ["H", "2i", 0.1869, 0.9009, 0.7569], ["H", "2i", 0.1715, 0.8971, 0.9796], ["H", "2i", 0.3268, 0.9532, 0.5389], ["H", "2i", 0.3223, 0.5402, 0.0673], ["H", "2i", 0.2998, 0.2226, 0.6435], ["H", "2i", 0.3355, 0.5173, 0.6078], ["H", "2i", 0.3805, 0.8334, 0.0564], ["H", "2i", 0.4188, 0.4244, 0.7693], ["H", "2i", 0.4379, 0.542, 0.3667], ["H", "2i", 0.4488, 0.2552, 0.5122], ["H", "2i", 0.4976, 0.3145, 0.2241], ["N", "2i", 0.1676, 0.8679, 0.1912], ["N", "2i", 0.4936, 0.0045, 0.2375]], "relaxed_in": "r²SCAN+rVV10", "starting_structure": "a measured one from the Crystallography Open Database"}, "ground_state": {"method": "r²SCAN+rVV10", "program": "our DFT code", "energy_above_hull_meV_per_atom": 181, "magnetic_order": "none"}, "notes_on_the_results": {"notes": ["VASP then ran DD-RSH-CAM on three of the defect's structures and on the perfect cell, with the atoms held. Those are the states that were stable in r²SCAN or might become so, and the hybrid hasn't tested any other charge. The valence-band top is the perfect cell's highest level, moved by r²SCAN's step from its k-point to the true top, and the gap of 5.3 eV is DD-RSH-CAM's by our DFT code. DD-RSH-CAM's share of exact exchange falls from 100% at short range to 34% at long range, which is the inverse of the crystal's electronic permittivity, and is half way between at 0.4 Å.", "As the Fermi level rises through the gap, the defect's charge goes from +1 to 0, then −1. (+1/0) lies 1.76 eV above the valence-band top and 3.58 eV below the conduction-band bottom. (0/−1) lies 4.61 eV above the valence-band top and 0.73 eV below the conduction-band bottom.", "Counting from the valence-band top, the study from r²SCAN+rVV10's energies, in HSE06's gap of 3.6 eV, has (+1/0) at 0.92 eV; (0/−1) at 3.33 eV. That puts (+1/0) 2.66 eV and (0/−1) 0.25 eV below HSE06's conduction-band bottom.", "At a charge of +1, it has 2 C at 1.30 to 1.49 Å, where N had 2 C at 1.28 to 1.46 Å. At a charge of 0, with one unpaired electron and 38% of the atoms' spin on one C and one N, it has 2 C at 1.36 to 1.45 Å, where N had 2 C at 1.28 to 1.46 Å. At a charge of −1, it has 2 C at 1.41 to 1.44 Å, where N had 2 C at 1.28 to 1.46 Å, and lies 0.3 Å off the site.", "At a charge of +1, DD-RSH-CAM leaves a force of 1.6 eV/Å, net of any in the perfect cell, on an atom, so that state might gain up to some tenths of an eV by relaxing.", "In the study in r²SCAN, the last electron at a charge of −1 is bound hardly more deeply, if at all, than one that traps itself in the perfect crystal, which gains perhaps 0.16 eV with its self-interaction avoided. So it may belong or pass to the host, and that charge may not be stable.", "The remaining notes are on the crystal's structure and ground state.", "Its volume ends 7% smaller than in the measured structure from which it began. The calculation leaves out thermal and zero-point expansion."]}, "run_times": {"this_property": ["Our DFT code, r²SCAN DFPT permittivity and Born charges with their ground state (70 atoms, 32 k-points, further k-points of its own for the field's response): 64 s on 16 vCPUs (Intel Xeon).", "Our DFT code, RPA@r²SCAN dielectric matrix at one q-point with its ground state (70 atoms, 1 k-point, 2,646 empty bands, 100 eV screening cutoff): 2.0 min on 16 vCPUs (Intel Xeon).", "Our DFT code, DD-RSH-CAM single point (70 atoms, 18 k-points): 5.1 min on 32 vCPUs (Intel Xeon).", "Our DFT code, DD-RSH-CAM's screened stand-in single point with band energies (70 atoms, 18 k-points, bands at 2 k-points): 7.0 min on 32 vCPUs (Intel Xeon).", "Our DFT code, r²SCAN single point, 2 runs (70 atoms): 6 s (18 k-points) and 14 s (64 k-points) on 16 vCPUs (AMD EPYC).", "Our DFT code, r²SCAN single point with band energies, 3 runs (70 atoms): from 12 s (18 k-points, bands at 44 k-points) to 29 s (40 k-points, bands at 4 k-points) on 16 vCPUs, summing to 58 s.", "Our DFT code, HSE06 single point with band energies (70 atoms, 18 k-points, bands at 2 k-points): 5.7 min on 32 vCPUs (Intel Xeon).", "Our DFT code, r²SCAN DFPT Γ-point phonons, permittivity and Born charges with their ground state (70 atoms, 32 k-points, further k-points of its own for the field's response): 5.3 min on 16 vCPUs (Intel Xeon).", "pydefect, finite-size charge corrections, 13 runs: 2 to 4 s each on 4 vCPUs, summing to 31 s.", "Its runs, timed or not, include those on the perfect crystal, and the semilocal search for the defect's structures."]}}